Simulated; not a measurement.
{"formula": "Sr5SeS4", "space_group": "C2/m", "property": "point defect", "of": {"defect": "Tb on Sr's site", "site": ["Sr", "4i", 0.3969, 0, 0.6034]}, "method": {"name": "r²SCAN+rVV10 supercell at one k-point, searched from several starting structures in PBEsol, corrected for its size, and set against HSE06's band edges, with the 4f electrons of Tb held in the core, as many as Tb³⁺ has", "program": "VASP 6.6.1, with our DFT code for the band edges and the permittivity, and pydefect 0.10.1 for the correction", "known_error": "This sort of defect wasn't checked systematically, but donors' levels deeper than 0.1 eV were 0.4 eV from measured ones on average, and anion vacancies' 0.6 eV; any level at which the 4f shell of Tb gains or loses an electron is missing, and so is any charge that needs one; formation energies were 0.5 eV off for Schottky and Frenkel pairs, nearly all in halides, and a like calculation of neutral oxygen vacancies was 0.8 eV off."}, "notes": ["The remaining notes are on the crystal's structure and ground state.", "The gap in r²SCAN+rVV10 is typically 20 to 30% too narrow, by our tests."], "caution": "Some of these results are doubtful; see the notes after them.", "values": {"host_band_gap_eV": 3.29, "stable_charges": [1, 0], "further_charges_may_be_stable": true, "transition_levels": [{"charges": "+1/0", "above_valence_band_eV": 3.24, "below_conduction_band_eV": 0.05, "kind": "shallow donor"}], "formation_energy_with_fermi_level_at_valence_band_top_eV": {"+1": -2.55, "0": 0.69}, "formation_energy_with_fermi_level_in_mid_gap_eV": -0.9, "growth_for_these_energies": {"favours_the_defect": "most", "chemical_potentials_from_elements_at_0_K_eV": {"Tb": 0.0, "Sr": -0.29}, "in_equilibrium_with": ["solid SrS from the Materials Project", "solid TbS from the Materials Project"]}}, "structure": {"cell": {"a": 14.216, "b": 4.285, "c": 10.502, "beta": 119.5}, "sites": [["Sr", "2a", 0, 0, 0], ["Sr", "4i", 0.2019, 0, 0.8045], ["Sr", "4i", 0.3969, 0, 0.6034], ["Se", "2c", 0, 0, 0.5], ["S", "4i", 0.2007, 0, 0.2981], ["S", "4i", 0.4008, 0, 0.0996]], "relaxed_in": "r²SCAN+rVV10", "starting_structure": "a calculated one from the Alexandria database"}, "ground_state": {"method": "r²SCAN+rVV10", "program": "our DFT code", "energy_above_hull_meV_per_atom": 5, "magnetic_order": "none"}, "notes_on_the_results": {"notes": ["Charges from +1 to −1 were calculated, in a supercell of 50 atoms whose images lie 10.5 Å apart. There, at one mean-value k-point, away from Γ, VASP relaxed twelve defect structures with PBEsol, and then, with r²SCAN+rVV10, the best at each charge that the defect held. A relaxation stops, often at its first step in the second functional, once it is predicted to gain under 4 meV more in the first or 8 meV in the second, and that gain is counted. One that runs out of steps may have up to 50 meV left. The size correction (after Kumagai and Oba) uses a static permittivity of 10.3. Of three sites it is on the one that is lowest at a charge of +1, by 0.00 and 0.00 eV in PBEsol. Its other charges were started only there, and on another site its levels may differ.", "Aligned by the mean electrostatic potential, HSE06's valence-band top lies 0.37 eV below r²SCAN+rVV10's, and its conduction-band bottom 0.21 eV above r²SCAN+rVV10's, whose gap is 2.71 eV with the supercell's settings. Unless it is said below, a deep level stays put while those edges move, so its depth changes by that edge's shift.", "The level (+1/0) is shallow: no deeper state of its electron was found by a search that began in PBEsol, and a hydrogen-like model with a calculated band mass of 0.41 free-electron masses binds it by roughly 0.052 eV.", "At a charge of +1, it has 4 S at 2.79 to 2.84 Å and 2 Se at 2.93 Å, where Sr had 4 S at 3.00 to 3.04 Å and 2 Se at 3.08 Å.", "These energies put the crystal 5 meV per atom above its competing phases of other formulas, which is within the functional's error, so it is taken as level with them, which narrows the chemical potentials' range or fixes them.", "The 4f electrons of Tb are held in the core, so any band edge, level or trapping that they would bring is left out. At a charge of −1 the extra electrons spread widely from each of the search's usual starting structures that settled in PBEsol, whose conduction band lies too low. So four distorted starting structures were relaxed again at a k-point where that band lies 0.68 eV higher. None gave a settled structure with those electrons localised in the gap. A DX centre isn't ruled out.", "With the Fermi level at the valence-band top, the formation energy is 4.38 eV at a charge of −1. By these runs that charge is never stable, and in a larger cell the defect may not keep it.", "With the Fermi level less than 2.55 eV above the valence-band top its energy is below zero, so it would form until it had pushed the Fermi level back.", "Only the nearest neighbours are listed, so longer bonds may be left out. HSE06 often makes so wide a gap too narrow, by a few tenths of an eV or, in the widest, by over 2 eV, so levels may lie further from one edge or both than is given, and one just inside the true gap may be missed. The edges' error also passes into the formation energies of charged states, and of those with a shallow or localised carrier."]}, "run_times": {"this_property": ["Our DFT code, r²SCAN single point, 2 runs (10 atoms): 6 s (36 k-points) and 16 s (144 k-points) on 4 vCPUs (AMD EPYC).", "Our DFT code, r²SCAN single point with band energies (10 atoms, 36 k-points, bands at 86 k-points): 8 s on 16 vCPUs (AMD EPYC).", "Our DFT code, r²SCAN single point with band energies (10 atoms, 36 k-points, bands at 33 k-points): 13 s on 4 vCPUs (AMD EPYC).", "Our DFT code, HSE06 single point with band energies (10 atoms, 36 k-points, bands at 1 k-point): 43 s on 16 vCPUs (Intel Xeon).", "Our DFT code, r²SCAN single point with band energies (10 atoms, 81 k-points, bands at 4 k-points): 12 s on 4 vCPUs (Intel Xeon).", "Our DFT code, r²SCAN DFPT Γ-point phonons, permittivity and Born charges with their ground state (10 atoms, 36 k-points, further k-points of its own for the field's response): 22 s on 16 vCPUs (Intel Xeon).", "pydefect, finite-size charge corrections, 13 runs: 2 to 3 s each on 4 vCPUs, summing to 28 s.", "Its runs, timed or not, include those on the perfect crystal, and any on an element, but not those behind its hull of competing phases."]}}